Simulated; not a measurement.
{"formula": "Rb2CoS2", "space_group": "Ibam", "property": "band gap and magnetic moments under pressure", "method": {"name": "r²SCAN+rVV10, from cells of slightly less and more volume with the shape and atoms relaxed, at 0 K", "program": "dft", "known_error": "In our tests of r²SCAN on nine mostly stiff crystals without moments, the gap's dE/d ln V was on average 1.0 eV from the measured one and its dE/dP 7 meV per GPa, though a soft crystal's error per GPa can be many times that, and those tests say nothing of a magnet's slopes."}, "notes": ["The remaining notes are on the crystal's structure and ground state.", "Without a U, the gap in r²SCAN+rVV10 of a compound with moments on an open d shell can be several times too narrow.", "r²SCAN+rVV10 can choose the wrong magnetic order, or give one to a crystal that really has none."], "caution": "Some of these results are doubtful; see the notes after them.", "structure": {"cell": {"a": 6.887, "b": 13.056, "c": 6.135}, "sites": [["Rb", "8j", 0.1609, 0.352, 0], ["Co", "4a", 0, 0, 0.25], ["S", "8j", 0.175, 0.0966, 0]], "relaxed_in": "r²SCAN+rVV10", "starting_structure": "a calculated one from the Materials Project"}, "values": {"gap_slope_with_pressure_meV_per_GPa": -25.8, "gap_slope_with_log_volume_eV": 0.75, "least_direct_gap_slope_with_log_volume_eV": 0.65, "log_moment_slope_with_log_volume": 0.2, "hydrostatic_bulk_modulus_GPa": 28.9}, "ground_state": {"method": "r²SCAN+rVV10", "program": "dft", "energy_above_hull_meV_per_atom": 0, "band_gap_eV": 1.59, "magnetic_order": "antiferromagnetic"}, "notes_on_the_results": {"notes": ["With 2% less and more volume (steps of 0.02 in ln V), and the shape and atoms relaxed, in the same magnetic order, the pressure changes by +0.61 and −0.54 GPa, which is a bulk modulus of 28.9 GPa. Each 1% of volume changes a by 0.40%, b by 0.34% and c by 0.27%.", "The r²SCAN+rVV10 gap changes by −16 meV when squeezed and by +14 meV when stretched, so dE/d ln V is 0.75 eV and dE/dP is −25.8 meV per GPa.", "The least direct gap changes by −14 meV when squeezed and by +12 meV when stretched, so its dE/d ln V is 0.65 eV and its dE/dP is −22.6 meV per GPa.", "The integral of the spin density's size, which is 0.52 μB per atom, changes by −0.41% when squeezed and by +0.38% when stretched, so d ln m/d ln V is 0.20.", "A slope of under 1 eV in the volume is within the method's error, so even its sign is unsure."]}, "run_times": {"this_property": ["r²SCAN+rVV10 relaxation in a fixed cell, 6 runs (10 atoms, 147 k-points, spin-polarised): from 15 s (1 step) to 37 s (4 steps) on 16 vCPUs (AMD EPYC), summing to 2.9 min.", "r²SCAN+rVV10 single point with band energies, 3 runs (10 atoms, 147 k-points, bands at 48 k-points, spin-polarised): 17 to 21 s each on 16 vCPUs (AMD EPYC), summing to 58 s.", "Together these used 62 vCPU-minutes."]}}